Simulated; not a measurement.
{"formula": "Ru2MnAl", "space_group": "Fm-3m", "property": "surface energy and work function", "of": {"face": "(1 1 1)", "termination": "half a plane of Mn, with Ru at 0.86 Å beneath it as cut"}, "method": {"name": "r²SCAN on a slab", "program": "dft", "known_error": "In our r²SCAN tests on four faces of Fe and Ni, work functions were 0.25 to 1.0 eV too low, and Fe's mean surface energy matched measurement; other magnets' are untested."}, "notes": ["The slab was started in the crystal's magnetic order, and no other was tried at the face.", "The surface stress is rough: in our test on one face of a metal, it went from 0.8 to 1.9 N/m with the mesh and the thickness.", "The moments are sizes, for each element's outermost atoms, however deep those lie. Each is within a sphere whose radius is about 0.4 of its atom's shortest bond, so a change in that bond at the face changes the value by that alone.", "The cut leaves half of one plane on each side, and a face that ends in a whole plane can have very different values.", "The cut breaks 26.1 Ru–Mn (2.57 to 2.58 Å), 19.6 Mn–Al (2.97 Å), 19.6 Ru–Ru (2.97 Å) and 13.0 Ru–Al (2.57 Å) bonds per nm², for the two new faces together.", "The slab is bare and stoichiometric. A learned potential (PET-OMat) chose its cut and starting positions, from which r²SCAN relaxed it. A reconstruction may have been missed, and no other thickness was tried.", "The remaining notes are on the crystal's structure and ground state.", "r²SCAN can give a metal moments that are too large, or that the real one lacks, and can choose the wrong order."], "values": {"surface_energy_J_per_m2": 3.0, "work_function_eV": 4.05, "tensile_surface_stress_averaged_over_directions_N_per_m": 1.8, "outer_atoms_move_out_from_slab_middle_A": {"Mn": -0.05}, "moment_within_spheres_of_topmost_atoms_μB": {"Mn": 4.0}, "their_moment_within_spheres_in_the_crystal_μB": {"Mn": 2.97}}, "structure": {"cell": {"a": 5.946}, "sites": [["Ru", "8c", 0.25, 0.25, 0.25], ["Mn", "4a", 0, 0, 0], ["Al", "4b", 0.5, 0.5, 0.5]], "relaxed_in": "r²SCAN", "starting_structure": "a calculated one from the Open Quantum Materials Database", "slab": {"atoms": 32, "thickness_A": 13.7, "surface_cell": {"a": 4.21, "b": 7.29, "gamma": 90.0}}}, "ground_state": {"method": "r²SCAN", "program": "dft", "energy_above_hull_meV_per_atom": 0, "magnetic_order": "antiferromagnetic"}, "notes_on_the_results": {"notes": ["Another cut of this face gives 3.03 J/m², as the mean of its two sides.", "Another cut of this face gives 3.05 J/m², as the mean of its two sides."]}, "run_times": {"this_property": ["The learned potential PET-OMat, first guess at the structure, which DFT may not use (8 atoms): 9 s on 4 vCPUs (Intel Xeon).", "The learned potential PET-OMat, screening and relaxations of candidate slabs, 3 runs (at most 96 atoms): from 28 s (1 face) to 73 s (7 faces) on 16 vCPUs (AMD EPYC), summing to 2.2 min.", "r²SCAN relaxation in a fixed cell, 5 runs (spin-polarised, cell with vacuum): from 31 s (40 atoms, 25 k-points, 5 steps) to 4.6 min (32 atoms, 45 k-points, 7 steps) on 16 vCPUs (Intel Xeon), summing to 9.0 min.", "r²SCAN single point, 9 runs (spin-polarised): from 22 s (16 atoms, 169 k-points, cell with vacuum) to 3.9 min (32 atoms, 104 k-points, cell with vacuum) on 16 vCPUs (Intel Xeon), summing to 15 min.", "Together these used 6.9 vCPU-hours.", "These runs were for 5 cuts of its faces together."]}}